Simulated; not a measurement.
{"formula": "Sr2BiGaSe5", "space_group": "Cmc2_1", "property": "orbital make-up of the electronic states", "method": {"name": "r²SCAN+rVV10, with Löwdin's projections of the states", "program": "our DFT code", "known_error": "In our tests on 61 crystals, our DFT code and VASP agreed within 0.05 eV on a centre and 1 point on a share nine times in ten, but another choice of orbitals often changes a share by 10 to 60% of itself, and typically moves a centre by 0.1 eV, or by 0.3 for an early metal's d and 0.7 for a metal's p."}, "notes": ["Our DFT code projects the states on free atoms' orbitals, made orthogonal by Löwdin's method, and our own script averages over energy, so counts and shares are approximate.", "A shell's centre is the mean energy of the middle 80% of its filled states, over all its element's atoms, and its marks are the means around their 10% and 90% points. Its count includes its share of the bonds, so a formally empty shell has one too.", "Energies are from the valence-band top, and states are counted down to −17 eV. A shell may have gaps between its marks, so its centre is a mean and needn't be a level. Weight in a distant band can pull a mark far out, and the centre too.", "The shares of the highest filled and the lowest empty state are means over any states that are degenerate with them. Those within 0.3 eV can differ, since a flatter band nearby can outweigh that state.", "The rest of the states lies in shells that aren't named, such as most elements' outer s, or in no orbital, as between the atoms. Most metals' empty p shells aren't projected on, so their neighbours' counts and shares take in part of that weight.", "The empty d shell of Sr is projected on for the shares, and not for the counts.", "The d shell of Sr is wide enough to take in part of the neighbours' states, so its weight in the filled states can be too high.", "These states are calculated without spin–orbit coupling, which would split Bi 6p and Se 4p."], "caution": "The crystal's structure or ground state is in some doubt; see the notes after the results.", "structure": {"cell": {"a": 4.112, "b": 18.497, "c": 12.893}, "sites": [["Sr", "4a", 0, 0.1138, 0], ["Sr", "4a", 0, 0.1237, 0.3557], ["Bi", "4a", 0, 0.2059, 0.6526], ["Ga", "4a", 0, 0.4455, 0.2597], ["Se", "4a", 0, 0.0331, 0.6555], ["Se", "4a", 0, 0.2874, 0.9982], ["Se", "4a", 0, 0.3199, 0.319], ["Se", "4a", 0, 0.3537, 0.6763], ["Se", "4a", 0, 0.4941, 0.9209]], "relaxed_in": "r²SCAN+rVV10", "starting_structure": "a calculated one from the Alexandria database"}, "values": {"filled_shells": {"Bi 6s": {"electrons_per_atom": 2.0, "centre_eV": -9.98, "lower_mark_eV": -13.3, "upper_mark_eV": -2.9}, "Bi 6p": {"electrons_per_atom": 2.3, "centre_eV": null, "lower_mark_eV": null, "upper_mark_eV": -1.8}, "Ga 4s": {"electrons_per_atom": 1.1, "centre_eV": -7.04, "lower_mark_eV": -13.1, "upper_mark_eV": -4.6}, "Ga 4p": {"electrons_per_atom": 1.8, "centre_eV": null, "lower_mark_eV": null, "upper_mark_eV": -1.7}, "Se 4p": {"electrons_per_atom": 4.9, "centre_eV": -1.99, "lower_mark_eV": -4.2, "upper_mark_eV": -0.7}}, "shares_within_0.3_eV_of_the_valence_band_top_percent": {"Se 4p": 81, "Bi 6s": 9, "Sr 4d": 4, "Bi 6p": 2, "Ga 4p": 1, "Ga 4s": 1, "the rest": 2}, "shares_within_0.3_eV_of_the_conduction_band_bottom_percent": {"Ga 4s": 33, "Se 4p": 25, "Ga 4p": 16, "Bi 6p": 7, "Sr 4d": 4, "the rest": 15}, "shares_of_the_highest_filled_state_percent": {"Se 4p": 80, "Bi 6s": 12, "Sr 4d": 3, "Ga 4p": 2, "Bi 6p": 2, "the rest": 2}, "shares_of_the_lowest_empty_state_percent": {"Ga 4s": 36, "Se 4p": 22, "Ga 4p": 15, "Bi 6p": 6, "Sr 4d": 4, "the rest": 17}}, "ground_state": {"method": "r²SCAN+rVV10", "program": "our DFT code", "energy_above_hull_meV_per_atom": 1, "magnetic_order": "none"}, "notes_on_the_results": {"notes": ["Part of Bi 6p lies far down, among the s bands, which pull its lower mark down to −10.7 eV, and can pull its centre too, which comes out at −3.86 eV, so neither is given as a value.", "Part of Ga 4p lies far down, among the s bands, which pull its lower mark down to −12.6 eV, and can pull its centre too, which comes out at −5.62 eV, so neither is given as a value.", "The remaining notes are on the crystal's structure and ground state.", "Spin–orbit coupling narrows the gap in r²SCAN+rVV10 little, if at all. In our tests on such compounds of Pb, Bi or Po, that gap was typically 20 to 30% narrower than HSE06's, which may itself be too wide."]}, "run_times": {"this_property": ["Our DFT code, r²SCAN+rVV10 single point with density of states, 2 runs (18 atoms, 108 k-points, 980-point k-mesh for the density of states): 2.8 to 3.1 min each on 16 vCPUs (AMD EPYC).", "Of these, the runs added for the analysis of the shells (methods run: r²SCAN+rVV10) used 50 vCPU-minutes.", "Of these, the runs added for the analysis of the band edges (methods run: r²SCAN+rVV10) used 44 vCPU-minutes.", "A calculation may also rest on runs that weren't added for it."]}}